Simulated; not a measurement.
{"formula": "NbCrGe", "space_group": "P-62m", "property": "Bader charges", "method": {"name": "r²SCAN, with Bader's analysis of the density", "program": "our DFT code", "known_error": "In our tests on over 100 crystals, our DFT code's and VASP's mean charges of an element differed by 0.01 e in the median, and by about 0.3 e at most, in perchlorates, where our DFT code's match a calculation with all the electrons."}, "notes": ["Sites are numbered by element in the order of the structure's list, and are given only where an element's atoms differ by 0.05 e or more.", "A Bader charge is not an oxidation state: in a salt it's usually smaller, and in an alloy it also counts how the atoms share the space.", "Our own script averages the atoms' charges, and gives any maximum of the density on a bond between two like atoms of a non-metal or metalloid to those atoms.", "Electrons between the atoms, as in an electride, count as an atom's unless the density has a maximum there.", "The remaining notes are on the crystal's structure and ground state.", "r²SCAN puts the magnetic metals Cr, Fe and Co too low in energy beside many of their compounds, so one that has been made can seem unstable, most of all where that element is among its competing phases.", "r²SCAN can give a metal moments that are too large, or that the real one lacks, and can choose the wrong order.", "r²SCAN's large moments on Cr made several metals' volumes over 5% too large in our tests."], "caution": "The crystal's structure or ground state is in some doubt; see the notes after the results.", "values": {"mean_charges_e": {"Nb": 0.89, "Cr": 0.45, "Ge": -1.34}, "charges_of_unlike_sites_e": {"Ge1": -1.28, "Ge2": -1.37}, "mean_basin_volumes_Å3": {"Nb": 15.7, "Cr": 12.2, "Ge": 18.7}}, "structure": {"cell": {"a": 6.617, "c": 3.686}, "sites": [["Nb", "3f", 0.4159, 0, 0], ["Cr", "3g", 0.7512, 0, 0.5], ["Ge", "1a", 0, 0, 0], ["Ge", "2d", "1/3", "2/3", 0.5]], "relaxed_in": "r²SCAN", "starting_structure": "a calculated one from the Materials Project"}, "ground_state": {"method": "r²SCAN", "program": "our DFT code", "energy_above_hull_meV_per_atom": 13, "magnetic_order": "ferromagnetic"}, "notes_on_the_results": {"notes": ["The remaining notes are on the crystal's structure and ground state.", "Learned potentials relaxed some other structures of this formula and put them higher, and DFT didn't calculate them, so one may still be lower."]}, "run_times": {"this_property": ["Our DFT code, r²SCAN single point with Bader charges (9 atoms, 896 k-points, spin-polarised): 2.6 min on 4 vCPUs (Intel Xeon)."]}}